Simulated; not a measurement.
{"formula": "YIr3Ge2", "space_group": "P6/mmm", "property": "orbital make-up of the electronic states", "method": {"name": "r²SCAN, with Löwdin's projections of the states", "program": "our DFT code", "known_error": "In our tests on 61 crystals, our DFT code and VASP agreed within 0.05 eV on a centre and 1 point on a share nine times in ten, but another choice of orbitals often changes a share by 10 to 60% of itself, and typically moves a centre by 0.1 eV, or by 0.3 for an early metal's d and 0.7 for a metal's p."}, "notes": ["Our DFT code projects the states on free atoms' orbitals, made orthogonal by Löwdin's method, and our own script averages over energy, so counts and shares are approximate.", "A shell's centre is the mean energy of the middle 80% of its filled states, over all its element's atoms, and its marks are the means around their 10% and 90% points. Its count includes its share of the bonds, so a formally empty shell has one too.", "Energies are from the Fermi level, and states are counted down to −12 eV, or −17 for Y 4d, Ge 4s and Ge 4p. A shell may have gaps between its marks, so its centre is a mean and needn't be a level. Weight in a distant band can pull a mark far out, and the centre too.", "Densities of states are of both spins, and are converged to about 5%, except beside narrow peaks and in dips. Those at the Fermi level are averaged over about 0.1 eV, so beside a steep edge they take in its tail.", "The rest of the states lies in shells that aren't named, such as most elements' outer s, or in no orbital, as between the atoms. Most metals' empty p shells aren't projected on, so their neighbours' counts and shares take in part of that weight.", "The d shell of Y is wide enough to take in part of the neighbours' states, so its weight in the filled states and at the Fermi level can be too high.", "These states are calculated without spin–orbit coupling, which would split Ir 5d."], "values": {"filled_shells": {"Y 4d": {"electrons_per_atom": 1.9, "centre_eV": -2.97, "lower_mark_eV": -7.8, "upper_mark_eV": -0.7}, "Ir 5d": {"electrons_per_atom": 8.1, "centre_eV": -3.21, "lower_mark_eV": -6.0, "upper_mark_eV": -1.1}, "Ge 4s": {"electrons_per_atom": 1.3, "centre_eV": -10.27, "lower_mark_eV": -12.1, "upper_mark_eV": -4.8}, "Ge 4p": {"electrons_per_atom": 2.8, "centre_eV": -4.89, "lower_mark_eV": -7.6, "upper_mark_eV": -1.5}}, "states_at_the_fermi_level_per_eV_per_atom": 0.24, "mean_states_per_eV_per_atom_in_ranges_from_the_fermi_level": {"−1.5 to 0 eV": 0.62, "−0.3 to 0 eV": 0.26, "0 to 0.3 eV": 0.28, "0 to 1.5 eV": 0.41}, "shares_at_the_fermi_level_percent": {"Ir 5d": 52, "Ge 4p": 18, "Y 4d": 14, "Ge 4s": 3, "the rest": 12}, "states_at_the_fermi_level_per_eV_per_atom_of_its_element": {"Y 4d": 0.2, "Ir 5d": 0.25, "Ge 4s": 0.023, "Ge 4p": 0.13}}, "structure": {"cell": {"a": 5.578, "c": 3.795}, "sites": [["Y", "1a", 0, 0, 0], ["Ir", "3g", 0.5, 0, 0.5], ["Ge", "2c", "1/3", "2/3", 0]], "relaxed_in": "r²SCAN", "starting_structure": "a calculated one from the Alexandria database"}, "ground_state": {"method": "r²SCAN", "program": "our DFT code", "energy_above_hull_meV_per_atom": 68, "magnetic_order": "none"}, "notes_on_the_results": {"notes": ["Within 1.5 eV of the Fermi level the density of states, per eV and atom and averaged over about 0.1 eV, is highest (1.00) at −1.15 eV. Within 1.5 eV of the Fermi level it is lowest (0.23) at −0.05 eV."]}, "run_times": {"this_property": ["Our DFT code, r²SCAN single point with density of states (6 atoms, 576 k-points, 3,332-point k-mesh for the density of states): 42 s on 4 vCPUs (Intel Xeon)."]}}